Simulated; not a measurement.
{"formula": "HoCuPb", "space_group": "P6_3mc", "property": "Seebeck coefficient against doping and temperature", "of": {"carriers": "holes"}, "method": {"name": "Boltzmann equation at a constant relaxation time, on r²SCAN's bands with spin–orbit coupling", "program": "VASP 6.6.1 and BoltzTraP2 26.3.1", "known_error": "In our tests on six undoped semimetals at 300 K, it had the wrong sign in four, and missed the measured coefficients by 9 to 177 μV/K. In later tests with our DFT code on ScAs and WSi₂, whose bands overlap by over 1 eV, it had the right signs, and missed their small coefficients by up to 7 μV/K. Our only test on a doped crystal whose bands overlap by over 0.1 eV in r²SCAN was Cu₃SbSe₄, which is really a semiconductor, and there it missed measured coefficients by up to 340 μV/K."}, "notes": ["The bands are VASP's, with its own PAW files, since our DFT code can't give spin–orbit coupling with the PAW files that we made to hold 4f in the core. So their gap without the coupling can differ from the ground state's.", "Each mass is that of one parabolic band with as many holes and the same conductivity or Seebeck coefficient. Those are of the holes alone, and count the undoped crystal's own among them.", "The values without an axis are for grains of all orientations side by side.", "While one sign of carrier conducts, the coefficient depends on how the relaxation time changes with energy, and not on its length. The second set of values has scattering in proportion to the density of states, which in doped crystals missed measurements by more, nearly always falling short, and sometimes had the wrong sign. Among undoped semimetals it had the measured sign in CoSi, NbP, NbAs, TaAs and ScAs, but on r²SCAN's bands not in Fe₂VAl.", "Doping only moves the Fermi level in the static crystal's bands, which is crude at 10²¹ per cm³. Phonon drag and polarons are left out, and whether the crystal can be so doped or so heated isn't calculated.", "The remaining notes are on the crystal's structure and ground state.", "A real form can lie above another if it is made at high pressure or temperature. DFT can also misrank two forms, as r²SCAN puts rutile above anatase, and hcp Co above bcc.", "Ho is calculated as trivalent, with its 4f electrons held in the core, so their moment and levels are left out. Its PAW file is pslibrary's, regenerated with an added f projector that was set by agreement with VASP.", "The ground state's values with spin–orbit coupling are our DFT code's without it, plus the changes that VASP finds in r²SCAN, since our DFT code can't add it with our PAW files that hold 4f electrons in the core."], "caution": "Some of these results are doubtful; see the notes after them.", "values": {"net_doping_per_cm3": [1e+18, 1e+19, 1e+20, 1e+21], "seebeck_coefficient_microvolt_per_K": {"300 K": [-15, -15, -15, 6], "600 K": [-27, -27, -26, 9], "900 K": [-34, -34, -32, 10]}, "seebeck_coefficient_with_scattering_by_density_of_states_microvolt_per_K": {"300 K": [5, 5, 4, -19], "600 K": [14, 14, 14, -16], "900 K": [18, 17, 17, -13]}, "seebeck_coefficient_by_axis_microvolt_per_K": {"a": {"300 K": [-14, -14, -15, 2], "600 K": [-26, -26, -26, 1], "900 K": [-33, -33, -32, 0]}, "c": {"300 K": [-17, -17, -16, 23], "600 K": [-31, -31, -27, 41], "900 K": [-37, -37, -31, 50]}}, "conductivity_over_relaxation_time_1e18_per_ohm_m_s": {"300 K": [76, 76, 73, 60], "600 K": [76, 76, 73, 62], "900 K": [77, 77, 75, 66]}, "conductivity_over_relaxation_time_by_axis_1e18_per_ohm_m_s": {"a": {"300 K": [98, 97, 94, 73], "600 K": [97, 96, 93, 74], "900 K": [96, 96, 94, 78]}, "c": {"300 K": [34, 34, 32, 36], "600 K": [35, 35, 34, 37], "900 K": [37, 37, 36, 40]}}, "undoped_seebeck_coefficient_microvolt_per_K": {"300 K": -15, "600 K": -27, "900 K": -34}, "undoped_seebeck_coefficient_with_scattering_by_density_of_states_microvolt_per_K": {"300 K": 5, "600 K": 14, "900 K": 18}, "undoped_seebeck_coefficient_by_axis_microvolt_per_K": {"a": {"300 K": -14, "600 K": -26, "900 K": -33}, "c": {"300 K": -18, "600 K": -31, "900 K": -37}}, "undoped_conductivity_over_relaxation_time_1e18_per_ohm_m_s": {"300 K": 76, "600 K": 76, "900 K": 77}, "undoped_conductivity_over_relaxation_time_by_axis_1e18_per_ohm_m_s": {"a": {"300 K": 98, "600 K": 97, "900 K": 96}, "c": {"300 K": 34, "600 K": 35, "900 K": 37}}, "undoped_carriers_of_each_sign_per_cm3": {"300 K": 4.3e+20, "600 K": 4.6e+20, "900 K": 5.1e+20}, "fermi_level_below_the_valence_band_top_eV": {"300 K": [0.82, 0.82, 0.84, 1.08], "600 K": [0.83, 0.83, 0.85, 1.07], "900 K": [0.85, 0.85, 0.86, 1.06]}, "conductivity_mass_in_electron_masses": {"300 K": [0.28, 0.28, 0.29, 0.47], "600 K": [0.29, 0.29, 0.3, 0.48], "900 K": [0.32, 0.32, 0.33, 0.49]}, "seebeck_mass_in_electron_masses": {"300 K": [0.25, 0.25, 0.25, 0.22], "600 K": [0.24, 0.24, 0.24, 0.31], "900 K": [0.25, 0.25, 0.26, 0.38]}, "highest_power_factor_over_relaxation_time_1e10_W_per_m_K2_s": {"300 K": 0.21, "600 K": 0.55, "900 K": 0.67}, "doping_at_that_power_factor_per_cm3": {"300 K": 1e+21, "600 K": 1e+21, "900 K": 1e+21}, "seebeck_coefficient_at_that_power_factor_microvolt_per_K": {"300 K": 6, "600 K": 9, "900 K": 10}, "overlap_of_these_bands_eV": 0.99}, "structure": {"cell": {"a": 4.555, "c": 7.335}, "sites": [["Ho", "2a", 0, 0, 0], ["Cu", "2b", "1/3", "2/3", 0.1677], ["Pb", "2b", "1/3", "2/3", 0.7696]], "relaxed_in": "r²SCAN", "starting_structure": "a calculated one from the Materials Project"}, "ground_state": {"method": "r²SCAN", "program": "our DFT code", "energy_above_hull_meV_per_atom": 28, "magnetic_order_without_4f_moments": "none"}, "notes_on_the_results": {"notes": ["The undoped crystal's own electrons and holes change the coefficient by 10 μV/K or more up to 10²⁰ per cm³ at 300 K, up to 10²⁰ at 600 K and up to 10²¹ at 900 K, and the second set's often at heavier doping and lower temperature too. Those values, of which some even have their sign reversed, hang on the overlap, and on giving electrons and holes the same relaxation time. r²SCAN can close a real gap. In our DFT code and without spin–orbit coupling, HSE06 gives these bands no gap.", "The bands have an overlap of 0.99 eV, against an overlap of 0.99 eV without spin–orbit coupling. A narrow gap or an overlap can change much with the method, and these results with it. The 4f electrons of Ho are held in the core. That leaves out their moments, which would scatter the carriers, and their levels, which may lie in the gap and trap them.", "Within 0.3 eV of their top, the valence bands have maxima at a point near k = (0, 0, 0.17) (2 valleys). Here k is in the reciprocal axes of the conventional cell. Valleys with a barrier of under 15 meV between them count as one.", "BoltzTraP2 interpolated the bands from 666 k-points that symmetry leaves distinct, and misses further points in and around the overlap by about 2 meV.", "If the real crystal has a gap, even HSE06 may leave it too narrow or closed, since the structure was relaxed without one, which can move the bonds that set it.", "The undoped values hang on the overlap, and the coefficient above all on the assumption that electrons and holes have the same relaxation time. At 300, 600 and 900 K the two sets disagree even in its sign, so the bands alone don't settle it.", "The highest power factor is sought among the dopings of 10¹⁷ to 10²¹ per cm³ that give the coefficient the carriers' own sign, and leave the Fermi level within 0.5 eV of the overlap. At 300, 600 and 900 K it is still rising at one of those limits. At 300, 600 and 900 K its coefficient is under 100 μV/K in size, so the carriers' own conduction of heat would leave a poor thermoelectric.", "The remaining notes are on the crystal's structure and ground state.", "The crystal lies 28 meV per atom above another structure of this formula, one built by analogy with a form of HoAuPb, in space group F-43m."]}, "run_times": {"this_property": ["VASP, r²SCAN single point, 2 runs (6 atoms): 42 s (48 k-points, light settings) and 3.2 min (486 k-points) on 4 vCPUs (AMD EPYC).", "VASP, r²SCAN single point with band energies (6 atoms, 486 k-points, bands at 90 k-points): 92 s on 16 vCPUs (AMD EPYC).", "VASP, r²SCAN+SOC single point with band energies, 4 runs (6 atoms, 486 k-points): from 14 min (bands at 30 k-points) to 36 min (bands at 243 k-points) on 16 vCPUs (AMD EPYC), summing to 1.8 h.", "BoltzTraP2, band interpolation and Boltzmann transport (6 atoms, 22 bands, 666 irreducible k-points): 34 s on 4 vCPUs (Intel Xeon).", "BoltzTraP2, band interpolation and search for valleys (6 atoms, 22 bands, 666 irreducible k-points): 25 s on 4 vCPUs (Intel Xeon).", "Together these used 30 vCPU-hours."]}}